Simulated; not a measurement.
{"formula": "K5ReO6", "space_group": "C2/m", "property": "band gap under pressure", "method": {"name": "r²SCAN, from cells of slightly less and more volume with the shape and atoms relaxed, at 0 K", "program": "dft", "known_error": "In our tests of r²SCAN on nine mostly stiff crystals without moments, the gap's dE/d ln V was on average 1.0 eV from the measured one and its dE/dP 7 meV per GPa, though a soft crystal's error per GPa can be many times that."}, "notes": ["The slopes leave out spin–orbit coupling, which can change them.", "The remaining notes are on the crystal's structure and ground state.", "The gap in r²SCAN is typically 20 to 30% too narrow, by our tests."], "caution": "Some of these results are doubtful; see the notes after them.", "structure": {"cell": {"a": 6.337, "b": 10.846, "c": 6.166, "beta": 110.65}, "sites": [["K", "2a", 0, 0, 0], ["K", "4g", 0, 0.3322, 0], ["K", "4h", 0, 0.1662, 0.5], ["Re", "2d", 0, 0.5, 0.5], ["O", "4i", 0.3195, 0, 0.6875], ["O", "8j", 0.1868, 0.3763, 0.6921]], "relaxed_in": "r²SCAN", "starting_structure": "a calculated one, made by putting other elements into a structure from the Materials Project or the Crystallography Open Database and relaxing it with the learned potential PET-OMat"}, "values": {"gap_slope_with_pressure_meV_per_GPa": 18.4, "gap_slope_with_log_volume_eV": -0.81, "least_direct_gap_slope_with_log_volume_eV": -0.84, "hydrostatic_bulk_modulus_GPa": 43.9}, "ground_state": {"method": "r²SCAN", "program": "dft", "energy_above_hull_meV_per_atom": 0, "band_gap_eV": 2.83, "band_gap_with_spin_orbit_eV": 2.75, "magnetic_order": "none"}, "notes_on_the_results": {"notes": ["With 2% less and more volume (steps of 0.02 in ln V), and the shape and atoms relaxed, the pressure changes by +0.92 and −0.83 GPa, which is a bulk modulus of 43.9 GPa. Each 1% of volume changes a by 0.26%, b by 0.39% and c by 0.36%, and the angles too.", "The r²SCAN gap changes by +15 meV when squeezed and by −17 meV when stretched, so dE/d ln V is −0.81 eV and dE/dP is 18.4 meV per GPa.", "The least direct gap changes by +17 meV when squeezed and by −17 meV when stretched, so its dE/d ln V is −0.84 eV and its dE/dP is 19.2 meV per GPa.", "A slope of under 1 eV in the volume is within the method's error, so even its sign is unsure."]}, "run_times": {"this_property": ["r²SCAN relaxation in a fixed cell, 9 runs (12 atoms, 6×6×6 k-mesh): from 7 s (2 steps) to 23 s (4 steps) on 16 vCPUs, summing to 2.1 min.", "r²SCAN single point with band energies, 3 runs (12 atoms, 60 k-points, bands at 52 k-points): 19 to 20 s each on 4 vCPUs (Intel Xeon), summing to 58 s.", "Together these used 37 vCPU-minutes."]}}